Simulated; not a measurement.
{"formula": "V2O3", "space_group": "R-3c", "property": "sound speeds, the Debye temperature, and rough estimates of the thermal conductivity", "method": {"name": "Christoffel's equation for sound, starting from the crystal as relaxed in PBE+D3", "program": "dft", "run_in": "PBE+D3", "by_quantity": ["Debye temperature, longitudinal speed of sound, transverse speed of sound: PBE+D3, from the elastic constants"], "in_general": "The elastic constants, from strained cells in the ground state's own method, give the speeds and the Debye temperature. Cahill's model gives the conductivity of a glass, and Slack's formula a rough one for the crystal, with no scattering calculated and the anharmonicity guessed from Poisson's ratio. In our test on 51 measured crystals, with r²SCAN's elastic constants, Slack's was typically off by a factor of 2.6, either way. The ground state's own program gives the stresses. Our own scripts fit the elastic constants to them, and apply the published formulas.", "caveats": ["The ground state's runs didn't search the filling of the open d or f shell, so a state of lower energy, perhaps with a gap, may have been missed."]}, "structure": {"cell": {"a": 4.845, "c": 14.219}, "sites": [["V", "12c", 0, 0, 0.1578], ["O", "18e", 0.3223, 0, 0.25]], "relaxed_in": "PBE+D3", "starting_structure": "a measured one from the Crystallography Open Database"}, "values": {"longitudinal_sound_speed_of_a_polycrystal_in_km/s": 8.2, "shear_sound_speed_of_a_polycrystal_in_km/s": 4.37, "Debye_mean_of_the_sound_speeds_in_km/s": 4.84, "highest_sound_speed_in_any_direction_in_km/s": 8.95, "lowest_sound_speed_in_any_direction_in_km/s": 3.77, "acoustic_impedance_of_a_polycrystal_in_MRayl": 42.4, "Debye_temperature_from_the_elastic_constants_in_K": 677, "least_lattice_thermal_conductivity_at_300_K_by_Cahill's_model_in_W/(m_K)": 1.51, "lattice_thermal_conductivity_at_300_K_by_Slack's_formula_in_W/(m_K)": null}, "notes_on_the_results": {"notes": ["Sound, from the elastic constants by the DFT code's PBE+D3: in a polycrystal 8.20 km/s lengthwise and 4.37 in shear, from a bulk modulus of 216 GPa, a shear modulus of 98.8 GPa and a density of 5.17 g/cm³. Its acoustic impedance is 42.4 MRayl.", "The three waves' speeds in km/s are 7.70, 5.28 and 3.91 along a; 8.32, 5.16 and 5.16 along c. Over all directions they range from 3.77 to 8.95.", "Debye temperature: 677 K, from a mean speed of 4.84 km/s, which is over the single crystal's directions and weights the slowest waves most.", "Cahill's model gives 1.51 W/(m K) at 300 K for the conductivity that its lattice would have as a glass, which is roughly the least that it could have.", "In PBE+D3 it is a metal, whose electrons carry and scatter heat, so Slack's estimate is left out."]}, "run_times": {"this_calculation": ["PBE+D3 relaxation in a fixed cell for the elastic constants, 9 runs (20 atoms, 770 k-points, spin-polarised): from 2.0 min to 20 min (both of those: 6 steps) on 16 vCPUs (Intel Xeon), summing to 78 min."]}}